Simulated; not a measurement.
{"formula": "La3Ni", "space_group": "Pnma", "property": "surface energy and work function", "of": {"face": "(0 1 0)", "termination": "La, with LaNi at 1.86 Å beneath it as cut"}, "method": {"name": "r²SCAN on a slab", "program": "dft", "known_error": "In our r²SCAN tests on four faces of Fe and Ni, work functions were 0.25 to 1.0 eV too low, and Fe's mean surface energy matched measurement; other magnets' are untested."}, "notes": ["Those differ slightly, which adds to the error of any difference between the runs, and can by itself fail a check.", "The slab was started in the crystal's magnetic order, and no other was tried at the face.", "The surface stress is rough: in our test on one face of a metal, it went from 0.8 to 1.9 N/m with the mesh and the thickness.", "The cut breaks 29.5 La–La (3.58 to 3.90 Å) and 8.4 La–Ni (3.67 Å) bonds per nm², for the two new faces together.", "The slab is bare and stoichiometric. A learned potential (PET-OMat) chose its cut and starting positions, from which r²SCAN relaxed it. A reconstruction may have been missed, and no other thickness was tried."], "caution": "The crystal's structure or ground state is in some doubt; see the notes after the results.", "structure": {"cell": {"a": 7.104, "b": 10.273, "c": 6.686}, "sites": [["La", "4c", 0.0429, 0.25, 0.1433], ["La", "8d", 0.1615, 0.0695, 0.6754], ["Ni", "4c", 0.379, 0.25, 0.9331]], "relaxed_in": "r²SCAN", "starting_structure": "a calculated one from the Materials Project", "slab": {"atoms": 32, "thickness_A": 20.5, "surface_cell": {"a": 6.69, "b": 7.1, "gamma": 90.0}}}, "values": {"surface_energy_J_per_m2": 0.79, "work_function_eV": 2.71, "tensile_surface_stress_averaged_over_directions_N_per_m": 0.6, "outer_atoms_move_out_from_slab_middle_A": {"La": -0.15}}, "ground_state": {"method": "r²SCAN", "program": "dft", "energy_above_hull_meV_per_atom": 0, "magnetic_order": "ferromagnetic", "kind_of_order_is_decided_in_this_method": false}, "notes_on_the_results": {"notes": ["The remaining notes are on the crystal's structure and ground state.", "The magnetic order is undecided, since the lowest states are too close to rank with confidence. DFT often gives a metal weak moments that the real one lacks, so this one's may not be real."]}, "run_times": {"this_property": ["The learned potential PET-OMat, first guess at the structure, which DFT may not use (16 atoms): 16 s on 4 vCPUs (Intel Xeon).", "The learned potential PET-OMat, screening and relaxations of candidate slabs, 3 runs (at most 96 atoms): from 39 s (1 face) to 3.5 min (14 faces) on 16 vCPUs (Intel Xeon), summing to 5.2 min.", "r²SCAN relaxation in a fixed cell, 2 runs (32 atoms, spin-polarised, cell with vacuum, 7 steps): 8.3 min (24 k-points) and 9.9 min (36 k-points) on 16 vCPUs (AMD EPYC).", "r²SCAN single point, 5 runs (spin-polarised): from 3.4 min (16 atoms, 504 k-points) to 10 min (32 atoms, 72 k-points, cell with vacuum) on 16 vCPUs (AMD EPYC), summing to 32 min.", "r²SCAN relaxation in a fixed cell (32 atoms, 24 k-points, spin-polarised, cell with vacuum, 8 steps): 60 min on 16 vCPUs (AMD EPYC).", "r²SCAN single point (32 atoms, 54 k-points, spin-polarised, cell with vacuum): 24 min on 16 vCPUs (AMD EPYC).", "Together these used 37 vCPU-hours.", "These runs were for 3 cuts of its faces together."]}}